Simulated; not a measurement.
{"formula": "Sr2Zn17", "space_group": "R-3m", "property": "core-level binding energy in X-ray photoemission", "of": {"line": "Sr 3d5/2"}, "method": {"name": "HSE06 without the valence electrons' spin–orbit coupling, with a core electron lifted to the Fermi level on one atom in a supercell of 38 atoms, and the valence electrons relaxed (ΔSCF)", "program": "dft", "known_error": "In our tests without moments, this calculation in HSE06 put 15 measured lines of elements past Ti too low by 0.4 to 2.8 eV, so only differences between one element's crystals should be set against measurements."}, "notes": ["The energies are the calculation's own, with no measured line to set their scale. In the supercell, the DFT code's search for a lower state of the electrons was off. Satellites, vibrations and surfaces are left out."], "values": {"binding_energy_from_the_fermi_level_eV": 131.26, "counted_from": "the Fermi level"}, "structure": {"cell": {"a": 9.068, "c": 13.224}, "sites": [["Sr", "6c", 0, 0, 0.3397], ["Zn", "6c", 0, 0, 0.0982], ["Zn", "9d", 0.5, 0, 0.5], ["Zn", "18f", 0.2887, 0, 0], ["Zn", "18h", 0.1657, 0.8343, 0.4896]], "relaxed_in": "r²SCAN", "starting_structure": "a calculated one from the Alexandria database"}, "ground_state": {"method": "r²SCAN", "program": "dft", "energy_above_hull_meV_per_atom": 42, "magnetic_order": "none"}, "notes_on_the_results": {"notes": ["The same calculation in plain r²SCAN gives 132.75 eV. Part of that difference is the core's own, and alike in all of the element's crystals."]}, "run_times": {"this_property": ["HSE06 single point (19 atoms, 100 k-points): 46 s on 16 vCPUs (AMD EPYC).", "HSE06 ΔSCF core-level binding energy from a ground state and a spin-polarised core-hole run (38 atoms, 50 k-points): 19 min on 32 vCPUs (AMD EPYC).", "r²SCAN single point (19 atoms, 100 k-points): 16 s on 4 vCPUs (AMD EPYC).", "r²SCAN ΔSCF core-level binding energy from a ground state and a spin-polarised core-hole run (38 atoms, 50 k-points): 1.8 min on 16 vCPUs (AMD EPYC).", "Together these used 11 vCPU-hours."]}}